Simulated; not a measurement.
{"property": "XPS core-level shifts at a defect", "host": "α-quartz SiO₂", "formula": "SiO2", "space_group": "P3_221", "defect": "an interstitial Li", "symbol": "Li_i(+1)", "charge": 1, "series": ["Core-level shifts of the host's atoms around an interstitial guest in α-quartz SiO₂"], "method": "Every value is calculated by DFT, and not measured, in the plane-wave PAW program VASP 6.6.1. The cell has 144 sites, on a lattice from r²SCAN in our DFT code, with one mean-value k-point, a cutoff of 410 eV and the PAW files Li_GW, O and Si_GW. The start is the lowest state of this charge in an earlier search of many sites, shapes and spins, in r²SCAN and HSE06. Its relaxation is in the meta-GGA r²SCAN, as a closed shell. That state's bonds, charges and core levels are used to choose at most three atoms, within 5.5 Å of the defect. On that structure, r²SCAN, the screened hybrid HSE06 and the GGA PBEsol give each one's binding energy as the difference of two total energies (ΔSCF), without and with a whole core hole. Its electron leaves the cell, the valence electrons relax, and the atoms and the other core electrons are held. The hole has no spin, and there is no spin–orbit coupling. Such an energy holds a constant of the PAW file, so only its shift is given, from a reference in the same supercell. Our own code aligns each cell with the perfect one by its far atoms' core levels, and takes out the potential of a charged defect's images, as Kumagai and Oba's point charges (Phys. Rev. B 89, 195205) in the crystal's calculated static permittivity. Bader charges are from critic2, with the smooth valence density summed in the whole density's basins, so they can differ from all-electron ones. The warm-ups start from neutral atoms' density, which in a charged cell draws a harmless warning from VASP's mixer (BRMIX).", "definitions": "A positive shift is to a higher binding energy. It's that between two peaks of one sample, with one Fermi level, in the limit of few defects. A defect that moves the Fermi level also moves all the peaks together, which isn't counted. A charged defect's own potential is counted, with no screening by free carriers or by a nearby defect of the other sign. The initial-state part is from the Kohn–Sham core level in the ground state, and the screening part is the rest, which is negative where the electrons screen the hole better than at the reference. The final state is the one that an SCF with a closed shell reached, and there are no satellites, widths or intensities. Few atoms lie beside a dilute defect, so a shift doesn't show that its peak could be seen. A small v is a vacancy.", "lab_check": "This method missed its lab check, whose mark was a mean miss of 25%. On 36 shifts of a host's atom with one or two known bonds changed, r²SCAN's mean miss was 0.63 eV, or 56% of the measured shifts' mean size (59% in HSE06 and 52% in PBEsol). Of the 34 that were measured at 0.3 eV or more, it gave 33 the right sign and 1 almost no shift, but it gave the smaller shift of Si–H in silicon the wrong sign. All are lines of O, C, Si, Ge or As, so no metal's line was checked, and none was measured at a lone defect in a bulk crystal. They are of the same bond at a surface, at an interface or in a film, where its strain, screening and charge differ. Our shift was too large in 13 of the 14 where our defect was charged (mostly O–H), and too small in 15 of the 22 where it was neutral. On 6 shifts between two forms of a guest, mostly in heavily doped or implanted samples, r²SCAN's mean miss was 2.55 eV (89%), with every sign right. Most of that miss is from two shifts in SiO₂ between forms of opposite charge, which it made about 2.5 times too large.", "known_error": "In our tests in r²SCAN, a cell about twice as large moved 35 shifts at 16 charged defects by a mean 0.02 eV (1.5% of their mean size) and at most 0.08, and 12 shifts at 6 neutral ones by a mean 0.04 eV (6%) and at most 0.15, at a deep defect in silicon. A cutoff of 600 eV with harder PAW files for the light elements moved 20 shifts by a mean 0.01 eV (0.7%). Like atoms' core levels in the perfect cells differ by up to 0.04 eV, and mostly by under 0.01, so a shift of under 0.1 eV means little. Searching 61 defects again, with three times the random moves, found a lower state at 7 of their 183 stable charges (4%).", "notes": ["Li's own line isn't given, as this defect is the reference for Li's other forms in this crystal.", "In our tests on a few gas molecules, the frozen core of this PAW file for Si made Si 2p shifts about 10% larger than all-electron ΔSCF's in PySCF with bonds to F or Cl, and about 20% with bonds to O."], "lines": [{"line": "O 1s", "atom": "O5", "which": "the O whose bonds the defect changes most, or one of several such, which is on or near a site of its own, 2.0 Å from the nearest part of the defect", "neighbours_in_r²SCAN": "2 Si at 1.65 Å and 1 Li at 1.98 Å", "Bader_charge_in_r²SCAN_e": -1.63, "against": "the line of O in the perfect crystal", "shift_eV": {"r²SCAN": 1.48, "HSE06": 1.5, "PBEsol": 1.46}, "agreement_between_methods": "The three methods agree on the sign. They span 0.04 eV, or 3% of their mean size.", "parts_in_r²SCAN_eV": {"initial_state": 1.54, "screening": -0.06}, "alignment_and_images_included_in_r²SCAN_eV": 0.73, "reference_sites_in_r²SCAN": [{"neighbours": "2 Si at 1.61 to 1.62 Å", "Bader_charge_e": -1.62}]}, {"line": "Si 2p", "atom": "Si6", "which": "the Si whose bonds the defect changes most, or one of several such, which is on or near a site of its own, 2.6 Å from the nearest part of the defect", "neighbours_in_r²SCAN": "4 O at 1.59 to 1.64 Å and 1 Li at 2.55 Å", "Bader_charge_in_r²SCAN_e": 3.22, "against": "the line of Si in the perfect crystal", "shift_eV": {"r²SCAN": 1.21, "HSE06": 1.22, "PBEsol": 1.19}, "agreement_between_methods": "The three methods agree on the sign. They span 0.03 eV, or 2% of their mean size.", "parts_in_r²SCAN_eV": {"initial_state": 1.24, "screening": -0.03}, "alignment_and_images_included_in_r²SCAN_eV": 0.72, "reference_sites_in_r²SCAN": [{"neighbours": "4 O at 1.61 to 1.62 Å", "Bader_charge_e": 3.23}]}], "structure_in_r²SCAN": {"shape": "One Li lies between the sites, with 4 O at 1.95 to 1.98 Å and 2 Si at 2.55 to 2.60 Å.", "largest_force_eV_per_Å": 0.03, "triplet_above_the_closed_shell_at_this_structure_and_k_point_eV": 6.87, "nearest_and_most_shifted_atoms": {"columns": "atom, x, y and z (Å from the defect's middle), Bader charge (e), and initial-state shift (eV; O 1s and Si 2p) from its own site in the perfect crystal, or for one of the defect's own atoms from its reference", "rows": ["Li1 0.000 0.000 0.000 +0.87 –", "O2 1.496 1.080 0.638 -1.63 +1.52", "O3 1.496 -1.079 -0.641 -1.63 +1.53", "O4 -1.530 0.649 -1.066 -1.63 +1.54", "O5 -1.526 -0.652 1.071 -1.63 +1.54", "Si6 2.555 -0.001 0.001 +3.22 +1.24", "Si7 -2.597 -0.002 0.003 +3.23 +1.29", "Si8 -1.070 2.037 -1.818 +3.23 +1.04", "Si9 -1.074 -2.047 1.818 +3.23 +1.04", "O10 0.408 1.736 -2.395 -1.62 +0.95", "O11 0.401 -1.765 2.411 -1.62 +0.96", "Si12 1.425 -2.249 -1.807 +3.23 +1.02", "Si13 1.437 2.259 1.796 +3.23 +1.01", "O14 -1.019 -3.155 0.651 -1.61 +0.85", "O15 -1.015 3.157 -0.662 -1.62 +0.85", "O16 0.396 -1.713 -2.929 -1.62 +0.88"]}, "primitive_cell_Å": ["4.9192 0.0000 0.0000", "-2.4596 4.2602 0.0000", "0.0000 0.0000 5.4160"], "supercell_matrix": [[-2, 1, 0], [-2, -3, 0], [2, 1, 2]], "nearest_image_Å": 13}, "run_times": ["r²SCAN relaxation in VASP, with core levels and a triplet's single point (145 atoms): 736 s on 16 vCPUs (Intel Xeon).", "r²SCAN relaxation of the perfect cell in VASP, with core levels and Bader charges (144 atoms): 271 s on 16 vCPUs (Intel Xeon).", "r²SCAN single point in VASP, and its Bader charges in critic2, 2 runs (144 to 145 atoms): 191 to 225 s each on 16 vCPUs (AMD EPYC, Intel Xeon).", "r²SCAN single points without a core hole and with each, in VASP, from a semilocal warm-up, 3 runs (144 to 145 atoms): 248 to 480 s each on 16 vCPUs (AMD EPYC, Intel Xeon).", "HSE06 single point without a core hole, in VASP, from a semilocal warm-up, 2 runs (144 to 145 atoms): 608 to 641 s each on 16 vCPUs (AMD EPYC).", "HSE06 single point with a core hole, in VASP, from a semilocal warm-up, 4 runs (144 to 145 atoms): 396 to 1,259 s each on 16 vCPUs (AMD EPYC, Intel Xeon).", "PBEsol single points without a core hole and with each, in VASP, from a semilocal warm-up, 3 runs (144 to 145 atoms): 152 to 234 s each on 16 vCPUs (AMD EPYC).", "PBEsol single point without a core hole, in VASP, from a semilocal warm-up (144 atoms): 74 s on 16 vCPUs (Intel Xeon)."]}